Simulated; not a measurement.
{"formula": "BiCrSe3", "space_group": "P2_1/m", "property": "electric field gradients and quadrupole couplings", "method": {"name": "r²SCAN+rVV10", "program": "dft", "known_error": "In our tests on 74 crystals, none a known magnet or with a U, 83 quadrupole couplings lay typically 10% from the measured ones, but small ones can be far off, and in four salts with nearly degenerate d orbitals Fe's Mössbauer splittings were mostly 1.6 to 3 times too large."}, "notes": ["The gradients are for atoms at rest. Vzz is the tensor's principal value of largest size. A coupling is the size of eQVzz/h, for the isotope's tabulated quadrupole moment Q (Stone, IAEA, INDC(NDS)-0833, 2021, and for Bi arXiv:2503.19488). A site's number counts its element's sites in the structure's order. The gradients are calculated with harder PAW data than usual, which can change the gradients at elements other than Bi by about a tenth.", "Spin–orbit coupling is left out, which can move the gradients at and beside Bi. In our tests it moved some heavy elements' by next to nothing, and Bi's in Bi₂Se₃ by over half.", "The gradients are those of the magnetic state, whose order, uneven filling of the orbitals or slight distortion can give a site a gradient or an asymmetry that the structure's symmetry forbids. Where it makes a site's atoms differ, the largest is given. An NQR line leaves out the hyperfine field of that order, which would split it.", "The remaining notes are on the crystal's structure and ground state.", "Without spin–orbit coupling, the gap in r²SCAN+rVV10 of a compound of Pb, Bi or Po can be far wider than the real one, as it is in PbTe and Bi₂Te₃.", "With spin–orbit coupling a gap in r²SCAN+rVV10 is usually too narrow, so it needn't be nearer the real one than the gap without.", "r²SCAN+rVV10 can choose the wrong magnetic order, or give one to a crystal that really has none."], "caution": "Some of these results are doubtful; see the notes after them.", "structure": {"cell": {"a": 6.866, "b": 3.844, "c": 9.473, "beta": 90.4}, "sites": [["Bi", "2e", 0.0803, 0.25, 0.2009], ["Cr", "2e", 0.4256, 0.25, 0.8296], ["Se", "2e", 0.125, 0.25, 0.6557], ["Se", "2e", 0.4416, 0.25, 0.3244], ["Se", "2e", 0.704, 0.25, 0.0123]], "relaxed_in": "r²SCAN+rVV10", "starting_structure": "a calculated one from the Alexandria database"}, "values": {"sites": {"Bi": {"Vzz_1e21_V_per_m2": -10.6, "asymmetry": 0.44, "Vzz_axis": "at 31° to its shortest bond (to Se)", "isotope": "209Bi", "quadrupole_coupling_size_MHz": 109, "highest_NQR_line_MHz": 17.8}, "Cr": {"Vzz_1e21_V_per_m2": 0.69, "asymmetry": 0.81, "isotope": "53Cr", "quadrupole_coupling_size_MHz": 2.49, "highest_NQR_line_MHz": 1.37}, "Se1": {"Vzz_1e21_V_per_m2": -15.8, "asymmetry": 0.3}, "Se2": {"Vzz_1e21_V_per_m2": 16.4, "asymmetry": 0.5}, "Se3": {"Vzz_1e21_V_per_m2": 3.2, "asymmetry": 0.03}}}, "ground_state": {"method": "r²SCAN+rVV10", "program": "dft", "energy_above_hull_meV_per_atom": 60, "magnetic_order": "ferromagnetic"}, "notes_on_the_results": {"notes": ["By Löwdin's projections, Bi's p orbital along the axis of Vzz holds 0.83 electrons, and the two across it 0.78 each on average. These counts move charge from anions to cations, so they compare only between sites with like neighbours, and to about 0.03 electron. In our tests an imbalance of under 0.2 electron followed the gradient poorly.", "Where the asymmetry is near 1, Vzz's sign and axis say little.", "The remaining notes are on the crystal's structure and ground state.", "The crystal lies 60 meV per atom above another structure of this formula, one built by analogy with a form of CrSbSe₃, in space group Pnma."]}, "run_times": {"this_property": ["r²SCAN+rVV10 single point with electric field gradients (10 atoms, 144 k-points, spin-polarised, 800 eV cutoff): 51 s on 16 vCPUs (AMD EPYC).", "r²SCAN+rVV10 single point (10 atoms, 144 k-points, spin-polarised): 30 s on 16 vCPUs (AMD EPYC).", "Together these used 22 vCPU-minutes."]}}